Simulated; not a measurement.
{"formula": "MgSiO3", "space_group": "C2/c", "property": "Bader charges", "method": {"name": "r²SCAN, with Bader's analysis of the density", "program": "our DFT code", "known_error": "In our tests on over 100 crystals, our DFT code's and VASP's mean charges of an element differed by 0.01 e in the median, and by about 0.3 e at most, in perchlorates, where our DFT code's match a calculation with all the electrons."}, "notes": ["A Bader charge is not an oxidation state: in a salt it's usually smaller, and in an alloy it also counts how the atoms share the space.", "Our own script averages the atoms' charges, and gives any maximum of the density on a bond between two like atoms of a non-metal or metalloid to those atoms.", "The remaining notes are on the crystal's structure and ground state.", "The gap in r²SCAN is typically 20 to 30% too narrow, by our tests."], "values": {"mean_charges_e": {"Mg": 1.77, "Si": 3.33, "O": -1.7}, "mean_basin_volumes_Å3": {"Mg": 4.8, "Si": 2.8, "O": 15.4}}, "structure": {"cell": {"a": 10.063, "b": 8.719, "c": 5.309, "beta": 112.49}, "sites": [["Mg", "4e", 0, 0.0977, 0.25], ["Mg", "4e", 0, 0.7378, 0.25], ["Si", "8f", 0.2081, 0.4097, 0.2038], ["O", "8f", 0.1183, 0.0931, 0.6648], ["O", "8f", 0.1223, 0.2521, 0.1579], ["O", "8f", 0.1513, 0.4709, 0.8826]], "relaxed_in": "r²SCAN", "starting_structure": "a calculated one from the Materials Project"}, "ground_state": {"method": "r²SCAN", "program": "our DFT code", "energy_above_hull_meV_per_atom": 7, "magnetic_order": "none"}, "notes_on_the_results": {"notes": ["The remaining notes are on the crystal's structure and ground state.", "The crystal lies 7 meV per atom above another structure of this formula, a measured one (COD 1548551) in space group P2_1/c."]}, "run_times": {"this_property": ["Our DFT code, r²SCAN single point with Bader charges (20 atoms, 175 k-points): 9 s on 16 vCPUs (AMD EPYC)."]}}